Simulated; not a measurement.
{"formula": "SrMo6Se8", "space_group": "R-3", "property": "plasma frequency and Fermi velocity", "method": {"name": "r²SCAN", "program": "The DFT code and BoltzTraP2 26.3.1", "known_error": "In our tests on 28 metals, its plasma frequencies missed the measured ones by 13% in the median and were mostly too high, most of all in the magnets Fe and FeSn, at 1.7 and 2.6 times the measured."}, "notes": ["BoltzTraP2 interpolated the bands from 342 irreducible k-points. The sums over the Fermi surface are at 300 K, without spin–orbit coupling. The plasma frequency is Drude's, unscreened. All electrons are taken to have one mean free path λ, which isn't calculated. Correlations that make electrons heavier are left out."], "values": {"plasma_frequency_eV": 1.05, "rms_fermi_velocity_1e5_m_per_s": 1.28, "resistivity_times_mean_free_path_1e-16_ohm_m2": 68.3, "lowest_plasma_frequency_eV": 1.01, "highest_plasma_frequency_eV": 1.13, "resistivity_times_mean_free_path_along_best_axis_1e-16_ohm_m2": 64.2, "resistivity_times_mean_free_path_along_worst_axis_1e-16_ohm_m2": 70.6}, "structure": {"cell": {"a": 9.653, "c": 12.143}, "sites": [["Sr", "3a", 0, 0, 0], ["Mo", "18f", 0.0132, 0.165, 0.4091], ["Se", "6c", 0, 0, 0.2451], ["Se", "18f", 0.0057, 0.3716, 0.2504]], "relaxed_in": "r²SCAN", "starting_structure": "a calculated one from the Alexandria database"}, "ground_state": {"method": "r²SCAN", "program": "dft", "energy_above_hull_meV_per_atom": 0, "magnetic_order": "none"}, "notes_on_the_results": {"notes": ["The plasma frequency is 1.01 eV in the ab plane and 1.13 along c, with a root mean square of 1.05. On their own k-mesh, these sums have 0.56 states per eV and atom at the Fermi level.", "The resistivity times λ is 70.6 × 10⁻¹⁶ Ω m² in the ab plane and 64.2 along c, with a harmonic mean of 68.3.", "The remaining notes are on the crystal's structure and ground state.", "The ground state's Fermi level lies about 0.2 eV below a gap of about 1.3 eV, with 2 holes between them for every 15 atoms."]}, "run_times": {"this_property": ["r²SCAN single point with band energies, 5 runs (15 atoms, 128 k-points): from 14 s (bands at 46 k-points) to 29 s (bands at 320 k-points) on 16 vCPUs (AMD EPYC), summing to 1.9 min.", "BoltzTraP2, band interpolation and Boltzmann transport, 3 runs (15 atoms, 4 bands): from 2 s (46 irreducible k-points) to 4 s (342 irreducible k-points) on 4 vCPUs (Intel Xeon), summing to 8 s.", "Together these used 32 vCPU-minutes."]}}